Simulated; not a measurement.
{"formula": "Ag2HfF7", "space_group": "C2/c", "property": "band gap and magnetic moments under pressure", "method": {"name": "r²SCAN, from cells of slightly less and more volume with the shape and atoms relaxed, at 0 K", "program": "dft", "known_error": "In our tests of r²SCAN on nine mostly stiff crystals without moments, the gap's dE/d ln V was on average 1.0 eV from the measured one and its dE/dP 7 meV per GPa, though a soft crystal's error per GPa can be many times that, and those tests say nothing of a magnet's slopes."}, "notes": ["The slopes leave out spin–orbit coupling, which can change them.", "The remaining notes are on the crystal's structure and ground state.", "r²SCAN can choose the wrong magnetic order, or give one to a crystal that really has none."], "caution": "Some of these results are doubtful; see the notes after them.", "values": {"gap_slope_with_pressure_meV_per_GPa": -7.0, "gap_slope_with_log_volume_eV": 0.44, "least_direct_gap_slope_with_log_volume_eV": -0.56, "log_moment_slope_with_log_volume": 0.06, "hydrostatic_bulk_modulus_GPa": 62.9}, "structure": {"cell": {"a": 11.885, "b": 6.285, "c": 7.378, "beta": 120.18}, "sites": [["Ag", "8f", 0.1643, -0.0049, 0.2274], ["Hf", "4e", 0, 0.5054, 0.25], ["F", "4e", 0, 0.884, 0.25], ["F", "8f", 0.0753, 0.3588, 0.054], ["F", "8f", 0.1214, 0.2628, 0.4203], ["F", "8f", 0.1837, 0.3696, 0.8267]], "relaxed_in": "r²SCAN", "starting_structure": "a calculated one from the Alexandria database"}, "ground_state": {"method": "r²SCAN", "program": "dft", "energy_above_hull_meV_per_atom": 18, "band_gap_eV": 0.34, "band_gap_with_spin_orbit_eV": 0.33, "magnetic_order": "ferromagnetic", "kind_of_order_is_decided_in_this_method": false}, "notes_on_the_results": {"notes": ["With 1% less and more volume (steps of 0.01 in ln V), and the shape and atoms relaxed, in the same magnetic order, the pressure changes by +0.66 and −0.59 GPa, which is a bulk modulus of 62.9 GPa. Each 1% of volume changes a by 0.08%, b by 0.25% and c by 0.21%, and the angles too.", "The r²SCAN gap changes by −4 meV when squeezed and by +5 meV when stretched, so dE/d ln V is 0.44 eV and dE/dP is −7.0 meV per GPa.", "The least direct gap changes by +6 meV when squeezed and by −5 meV when stretched, so its dE/d ln V is −0.56 eV and its dE/dP is 8.9 meV per GPa.", "The integral of the spin density's size, which is 0.11 μB per atom, changes by −0.06% when squeezed and by +0.07% when stretched, so d ln m/d ln V is 0.06. The net moment doesn't change.", "Its elastic constants didn't settle whether the structure is mechanically stable, and these results are for it with its symmetry kept.", "A slope of under 1 eV in the volume is within the method's error, so even its sign is unsure.", "The remaining notes are on the crystal's structure and ground state.", "The crystal's relaxation moved far from the starting structure.", "The magnetic order is undecided, since the lowest states are too close to rank with confidence.", "The gap depends on the order: in r²SCAN and on the same k-points, another state, with opposed spins and no net moment, has a gap that is 0.12 eV wider.", "Without a U, the gap in r²SCAN of a compound with moments on an open d shell can be several times too narrow."]}, "run_times": {"this_property": ["r²SCAN relaxation in a fixed cell, 9 runs (20 atoms, 180 k-points, spin-polarised): from 21 s (1 step) to 68 s (6 steps) on 16 vCPUs (AMD EPYC), summing to 6.6 min.", "r²SCAN single point with band energies, 3 runs (20 atoms, 180 k-points, spin-polarised): from 23 s to 28 s (both of those: bands at 50 k-points) on 16 vCPUs (AMD EPYC), summing to 75 s.", "Together these used 2.1 vCPU-hours."]}}